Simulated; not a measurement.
{"formula": "Tb", "space_group": "R-3m", "property": "magnetic moments under pressure", "method": {"name": "r²SCAN, from cells of slightly less and more volume with the shape and atoms relaxed, at 0 K", "program": "our DFT code", "known_error": "In our tests of r²SCAN on three strongly magnetic metals, the net moment's fall with pressure was within 12% of the measured one in two of them, but three times too small in YFe₂, and in 29 crystals whose d ln m/d ln V was 1 or more, another meta-GGA found no magnetic order in half, and typically differed by a factor of two in the rest; none of those tests used our PAW files with 4f in the core."}, "notes": ["The remaining notes are on the crystal's structure and ground state.", "Tb is calculated as trivalent, with its 4f electrons held in the core, so their moment and levels are left out. Its PAW file is pslibrary's, regenerated with an added f projector that was set by agreement with VASP.", "r²SCAN can give a metal moments that are too large, or that the real one lacks, and can choose the wrong order."], "values": {"log_moment_slope_with_log_volume": 1.26, "hydrostatic_bulk_modulus_GPa": 39.1}, "measured": ["Measured on Tb (P63/mmc): bulk modulus 39.9 GPa.", "Measured on Tb (P63/mmc): bulk modulus 40.7 GPa."], "structure": {"cell": {"a": 3.61, "c": 25.948}, "sites": [["Tb", "3a", 0, 0, 0], ["Tb", "6c", 0, 0, 0.2224]], "relaxed_in": "r²SCAN", "starting_structure": "a calculated one from the Materials Project"}, "ground_state": {"method": "r²SCAN", "program": "our DFT code", "energy_above_hull_meV_per_atom": 0, "magnetic_order_without_4f_moments": "antiferromagnetic"}, "notes_on_the_results": {"notes": ["With 2% less and more volume (steps of 0.02 in ln V), and the shape and atoms relaxed, in the same magnetic order, the pressure changes by +0.80 and −0.76 GPa, which is a bulk modulus of 39.1 GPa. Each 1% of volume changes a by 0.33% and c by 0.34%.", "The integral of the spin density's size, which is 0.51 μB per atom, changes by −2.64% when squeezed and by +2.38% when stretched, so d ln m/d ln V is 1.26."]}, "run_times": {"this_property": ["Our DFT code, r²SCAN relaxation in a fixed cell, 5 runs (3 atoms, 2,700 k-points, spin-polarised): from 38 s to 47 s (both of those: 1 step) on 16 vCPUs (AMD EPYC), summing to 3.6 min."]}}